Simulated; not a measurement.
{"series": "Ions by the loss of NEtMe from M(NEtMe)4, in the gas", "what_changes": "the central atom, M", "about": "These values are gathered from the members' own records, and the series may have further members that aren't given here. A pair of members is compared in the methods that have both. The methods disagree on it if two put it in opposite orders, each by more than any stated margin, and it's otherwise too close to tell if one is within that margin. Signs are counted likewise. A percentage is null where the mean size is within the margin. Agreement between methods doesn't show that they're right.", "quantities": [{"quantity": "the threshold at 0 K of dissociative attachment, with the electron on what is lost, in eV", "methods_and_checks": ["A threshold is the least energy that an electron has to bring for the parts at rest, with no barrier or resonance calculated, and a negative one means that the step gives out energy. Single points in PySCF, in a triple-zeta basis with diffuse functions (quadruple zeta for CCSD(T)), on ωB97X-D3(BJ) structures, with a shared spin–orbit shift and, unless the value is vertical, zero-point energy. A member may never have been made. Each ion has the lowest form that any start reached. Other isomers weren't searched for, and may lie lower. Thresholds of attachment aren't checked against measurements."], "members": [{"member": "e⁻ + Ti(NEtMe)4 → Ti(NEtMe)3 + NEtMe⁻", "ωB97M-V": 2.68, "PBE0-D3(BJ)": 2.76, "r²SCAN-D4": 2.81, "B2GP-PLYP-D3(BJ)": 3.07}, {"member": "e⁻ + Zr(NEtMe)4 → Zr(NEtMe)3 + NEtMe⁻", "ωB97M-V": 3.28, "PBE0-D3(BJ)": 3.17, "r²SCAN-D4": 3.03, "B2GP-PLYP-D3(BJ)": 3.37}, {"member": "e⁻ + Hf(NEtMe)4 → Hf(NEtMe)3 + NEtMe⁻", "ωB97M-V": 3.6, "PBE0-D3(BJ)": 3.44, "r²SCAN-D4": 3.31, "B2GP-PLYP-D3(BJ)": 3.64}, {"member": "e⁻ + V(NEtMe)4 → V(NEtMe)3 + NEtMe⁻", "ωB97M-V": 2.2, "PBE0-D3(BJ)": 2.29, "r²SCAN-D4": 2.43, "B2GP-PLYP-D3(BJ)": 2.7}, {"member": "e⁻ + Sn(NEtMe)4 → Sn(NEtMe)3 + NEtMe⁻", "ωB97M-V": 1.92, "PBE0-D3(BJ)": 1.71, "r²SCAN-D4": 1.43, "B2GP-PLYP-D3(BJ)": 1.86}], "agreement": {"margin": 0.05, "all methods": {"on_each_member's_sign": {"agree": 5, "disagree": 0}, "on_each_pair's_order": {"agree": 10, "disagree": 0}}, "PBE0-D3(BJ) against ωB97M-V": {"on_each_member's_sign": {"agree": 5, "disagree": 0}, "on_each_pair's_order": {"agree": 10, "disagree": 0}, "mean_difference": -0.062, "mean_absolute_difference_as_percent_of_the_mean_size": 4.8, "mean_absolute_difference_in_changes_between_members_as_percent_of_their_mean_size": 18.9}, "r²SCAN-D4 against ωB97M-V": {"on_each_member's_sign": {"agree": 5, "disagree": 0}, "on_each_pair's_order": {"agree": 10, "disagree": 0}, "mean_difference": -0.134, "mean_absolute_difference_as_percent_of_the_mean_size": 10.2, "mean_absolute_difference_in_changes_between_members_as_percent_of_their_mean_size": 41.9}, "B2GP-PLYP-D3(BJ) against ωB97M-V": {"on_each_member's_sign": {"agree": 5, "disagree": 0}, "on_each_pair's_order": {"agree": 10, "disagree": 0}, "mean_difference": 0.192, "mean_absolute_difference_as_percent_of_the_mean_size": 7.9, "mean_absolute_difference_in_changes_between_members_as_percent_of_their_mean_size": 33.1}}}, {"quantity": "the threshold at 0 K of dissociative ionisation, in eV", "methods_and_checks": ["A threshold is the least energy that an electron has to bring for the parts at rest, with no barrier or resonance calculated, and a negative one means that the step gives out energy. Single points in PySCF, in a triple-zeta basis with diffuse functions (quadruple zeta for CCSD(T)), on ωB97X-D3(BJ) structures, with a shared spin–orbit shift and, unless the value is vertical, zero-point energy. A member may never have been made. Each ion has the lowest form that any start reached. Other isomers weren't searched for, and may lie lower. The check that follows covers only the members that are marked as within it. On 16 measured thresholds of dissociative ionisation (of halomethanes, three hydrides and three carbonyls), ωB97M-V is off by a mean of 0.25 eV (2.1%), which passes the limit of 3% that was set beforehand, as do its trends."], "members": [{"member": "e⁻ + Ti(NEtMe)4 → Ti(NEtMe)3⁺ (rearranged) + NEtMe + 2 e⁻", "note": "Ti(NEtMe)3⁺ has 3 new Ti–C contacts at a bonding distance (2.66 Å). So this value isn't comparable with an intact ion's.", "ωB97M-V": 8.66, "PBE0-D3(BJ)": 8.46, "r²SCAN-D4": 8.33, "B2GP-PLYP-D3(BJ)": 8.55}, {"member": "e⁻ + Zr(NEtMe)4 → Zr(NEtMe)3⁺ (rearranged) + NEtMe + 2 e⁻", "note": "Zr(NEtMe)3⁺ has 2 new Zr–C contacts at a bonding distance (2.74 Å). So this value isn't comparable with an intact ion's.", "ωB97M-V": 8.59, "PBE0-D3(BJ)": 8.38, "r²SCAN-D4": 8.27, "B2GP-PLYP-D3(BJ)": 8.56}, {"member": "e⁻ + Hf(NEtMe)4 → Hf(NEtMe)3⁺ (rearranged) + NEtMe + 2 e⁻", "note": "Hf(NEtMe)3⁺ has 2 new Hf–C contacts at a bonding distance (2.69 Å). So this value isn't comparable with an intact ion's.", "ωB97M-V": 8.98, "PBE0-D3(BJ)": 8.75, "r²SCAN-D4": 8.63, "B2GP-PLYP-D3(BJ)": 8.95}, {"member": "e⁻ + V(NEtMe)4 → V(NEtMe)3⁺ (rearranged) + NEtMe + 2 e⁻", "note": "V(NEtMe)3⁺ has 1 new V–C contact at a bonding distance (2.44 Å). So this value isn't comparable with an intact ion's. In the reference determinant of B2GP-PLYP-D3(BJ), V(NEtMe)3⁺ is a mixture of spins (⟨S²⟩ is 1.00, against 0.75 for a pure doublet), which makes B2GP-PLYP-D3(BJ) less sure.", "ωB97M-V": 8.6, "PBE0-D3(BJ)": 8.45, "r²SCAN-D4": 8.32, "B2GP-PLYP-D3(BJ)": 8.63}, {"member": "e⁻ + Sn(NEtMe)4 → Sn(NEtMe)3⁺ + NEtMe + 2 e⁻", "note": "In ωB97M-V the form found of Sn(NEtMe)3⁺ lies 0.11 eV above Sn(NEtMe)2 and NEtMe⁺ (rearranged), so it's at best metastable, and a loose complex of those would be lower.", "ωB97M-V": 8.54, "PBE0-D3(BJ)": 8.29, "r²SCAN-D4": 8.17, "B2GP-PLYP-D3(BJ)": 8.43}], "agreement": {"margin": 0.05, "all methods": {"on_each_member's_sign": {"agree": 5, "disagree": 0}, "on_each_pair's_order": {"agree": 6, "disagree": 1, "too_close_to_tell": 3}}, "PBE0-D3(BJ) against ωB97M-V": {"on_each_member's_sign": {"agree": 5, "disagree": 0}, "on_each_pair's_order": {"agree": 7, "disagree": 0, "too_close_to_tell": 3}, "mean_difference": -0.208, "mean_absolute_difference_as_percent_of_the_mean_size": 2.4, "mean_absolute_difference_in_changes_between_members_as_percent_of_their_mean_size": 24.2}, "r²SCAN-D4 against ωB97M-V": {"on_each_member's_sign": {"agree": 5, "disagree": 0}, "on_each_pair's_order": {"agree": 7, "disagree": 0, "too_close_to_tell": 3}, "mean_difference": -0.33, "mean_absolute_difference_as_percent_of_the_mean_size": 3.8, "mean_absolute_difference_in_changes_between_members_as_percent_of_their_mean_size": 22.1}, "B2GP-PLYP-D3(BJ) against ωB97M-V": {"on_each_member's_sign": {"agree": 5, "disagree": 0}, "on_each_pair's_order": {"agree": 6, "disagree": 1, "too_close_to_tell": 3}, "mean_difference": -0.05, "mean_absolute_difference_as_percent_of_the_mean_size": 0.7, "mean_absolute_difference_in_changes_between_members_as_percent_of_their_mean_size": 37.9}}}, {"quantity": "the threshold at 0 K of dissociative attachment, with the electron on what remains, in eV", "methods_and_checks": ["A threshold is the least energy that an electron has to bring for the parts at rest, with no barrier or resonance calculated, and a negative one means that the step gives out energy. Single points in PySCF, in a triple-zeta basis with diffuse functions (quadruple zeta for CCSD(T)), on ωB97X-D3(BJ) structures, with a shared spin–orbit shift and, unless the value is vertical, zero-point energy. A member may never have been made. Each ion has the lowest form that any start reached. Other isomers weren't searched for, and may lie lower. Thresholds of attachment aren't checked against measurements."], "members": [{"member": "e⁻ + Ti(NEtMe)4 → Ti(NEtMe)3⁻ + NEtMe", "ωB97M-V": 3.06, "PBE0-D3(BJ)": 3.05, "r²SCAN-D4": 3.15, "B2GP-PLYP-D3(BJ)": 3.59}, {"member": "e⁻ + Zr(NEtMe)4 → Zr(NEtMe)3⁻ + NEtMe", "ωB97M-V": 3.74, "PBE0-D3(BJ)": 3.6, "r²SCAN-D4": 3.45, "B2GP-PLYP-D3(BJ)": 3.73}, {"member": "e⁻ + Hf(NEtMe)4 → Hf(NEtMe)3⁻ + NEtMe", "ωB97M-V": 4.1, "PBE0-D3(BJ)": 3.9, "r²SCAN-D4": 3.79, "B2GP-PLYP-D3(BJ)": 4.07}, {"member": "e⁻ + V(NEtMe)4 → V(NEtMe)3⁻ + NEtMe", "ωB97M-V": 2.05, "PBE0-D3(BJ)": 2.14, "r²SCAN-D4": 2.47, "B2GP-PLYP-D3(BJ)": 2.72}, {"member": "e⁻ + Sn(NEtMe)4 → Sn(NEtMe)3⁻ + NEtMe", "ωB97M-V": 0.14, "PBE0-D3(BJ)": 0.05, "r²SCAN-D4": -0.2, "B2GP-PLYP-D3(BJ)": 0.16}], "agreement": {"margin": 0.05, "all methods": {"on_each_member's_sign": {"agree": 4, "disagree": 1}, "on_each_pair's_order": {"agree": 10, "disagree": 0}}, "PBE0-D3(BJ) against ωB97M-V": {"on_each_member's_sign": {"agree": 4, "disagree": 0, "too_close_to_tell": 1}, "on_each_pair's_order": {"agree": 10, "disagree": 0}, "mean_difference": -0.07, "mean_absolute_difference_as_percent_of_the_mean_size": 4.0, "mean_absolute_difference_in_changes_between_members_as_percent_of_their_mean_size": 7.4}, "r²SCAN-D4 against ωB97M-V": {"on_each_member's_sign": {"agree": 4, "disagree": 1}, "on_each_pair's_order": {"agree": 10, "disagree": 0}, "mean_difference": -0.086, "mean_absolute_difference_as_percent_of_the_mean_size": 11.1, "mean_absolute_difference_in_changes_between_members_as_percent_of_their_mean_size": 20.0}, "B2GP-PLYP-D3(BJ) against ωB97M-V": {"on_each_member's_sign": {"agree": 5, "disagree": 0}, "on_each_pair's_order": {"agree": 10, "disagree": 0}, "mean_difference": 0.236, "mean_absolute_difference_as_percent_of_the_mean_size": 9.6, "mean_absolute_difference_in_changes_between_members_as_percent_of_their_mean_size": 20.2}}}]}